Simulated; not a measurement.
{"material": "Be(0001) on B-ended VB₂(0001) (aluminium diboride structure)", "family": "metal films on borides", "design": {"metal": "Be(0001)", "substrate": "VB2(0001):B"}, "interface": "Be(0001) on B-ended VB₂(0001) (aluminium diboride structure)", "metal_structure": "hcp", "model": "A clean film on a clean face, at 0 K. It is strained to a common cell with at least six of its atoms to a layer, and never to a smaller one or a multiple of that, even where the two lattices match, so it usually meets the face at many different sites. The work of adhesion is the work to part them, or twice the metal's surface energy if that is less. The contact angle follows from it by the Young–Dupré equation.", "method": "r²SCAN+rVV10 with PAW at 450 eV, in the DFT code. The learned potential PET-MAD searched for the face's reconstruction and the film's placing, and DFT relaxed the lowest that it found, with the ceramic's lower half held and the film's outer layers rigid. There is no dipole correction. Each material's crystal and surface energy, and an insulator's band edges, were calculated once beforehand, and aren't among this design's timed runs.", "check_against_measurements": {"summary": "The work of adhesion was compared with published wetting, mostly read at second hand (Samsonov 1973, Passerone 2006 and 2007, and others). Nearly all is of liquid drops, whose works were divided by 0.78, the median ratio of the liquids' measured tensions to the calculated surface energies. On 18 pairs, changes were 1.21 J/m² off, against 1.36 for predicting none. All 18 were calculated to wet fully, though 13 were measured at over 90°, perhaps on oxidised faces. Each value is then twice the metal's surface energy, whatever the substrate. With one disputed pair, Cu on TiB₂, the method is no better than predicting no change. The height is unchecked. Those pairs are all on TiB₂, ZrB₂ and HfB₂, so the other borides are unchecked, as are films of Sb, Bi and compounds.", "properties": {"work of adhesion": {"bar": "missed, with an error in a change of 1.21 J/m² where at most 0.45 was allowed, and 55% of signs right where 80% were needed", "least_change_taken_as_resolved": "1.3 J/m²"}}}, "work_of_adhesion_J_per_m2": 3.06, "work_to_part_J_per_m2": 3.06, "work_to_part_before_sides_relax_J_per_m2": 3.62, "work_to_part_by_PET_MAD_J_per_m2": 2.7, "given_back_as_sides_relax_J_per_m2": {"film": 0.38, "ceramic": 0.18}, "contact_angle_degrees": 58, "metal_surface_energy_J_per_m2": 1.99, "ceramic_surface_energy_mean_of_both_faces_J_per_m2": 3.79, "first_layer_above_highest_ceramic_atom_angstrom": 1.54, "first_layer_to_nearest_ceramic_atom": {"Be–B": {"least_angstrom": 1.98, "mean_angstrom": 2.0, "film_atoms": 7, "film_atoms_near_the_least": 7, "near_means_within_angstrom": 0.35}, "Be–V": {"least_angstrom": 2.72, "mean_angstrom": 3.48, "film_atoms": 7, "film_atoms_near_the_least": 1, "near_means_within_angstrom": 0.35}}, "in_the_top_angstrom_of_a_cell_of_the_bare_face": "2 B", "area_angstrom2": 30.8, "film_principal_strains": [-0.0021, -0.0021], "angle_as_laid_between_film_shortest_in_plane_bond_and_face_shortest_repeat_degrees": 19.1, "k_mesh": [5, 5, 1], "structure_relaxed_by_PET_MAD": {"cell_angstrom": [[5.967, 0.0, 0.0], [2.983, 5.167, 0.0], [0.0, 0.0, 25.576]], "elements": ["B", "B", "B", "B", "B", "B", "B", "B", "V", "V", "V", "V", "B", "B", "B", "B", "B", "B", "B", "B", "V", "V", "V", "V", "B", "B", "B", "B", "B", "B", "B", "B", "V", "V", "V", "V", "Be", "Be", "Be", "Be", "Be", "Be", "Be", "Be", "Be", "Be", "Be", "Be", "Be", "Be", "Be", "Be", "Be", "Be", "Be", "Be", "Be", "Be", "Be", "Be", "Be", "Be", "Be", "Be"], "positions_angstrom": [[3.052, 3.441, 12.902], [1.462, 0.922, 12.899], [5.966, 3.444, 13.067], [4.437, 0.804, 12.901], [4.511, 4.364, 12.882], [2.983, 1.723, 13.1], [7.49, 4.247, 12.882], [5.901, 1.724, 12.881], [2.985, 5.169, 11.354], [1.491, 2.585, 11.341], [5.967, 5.168, 11.342], [4.476, 2.588, 11.343], [2.98, 3.445, 9.862], [1.494, 0.86, 9.862], [5.966, 3.446, 9.883], [4.475, 0.865, 9.863], [4.474, 4.304, 9.862], [2.983, 1.723, 9.883], [7.457, 4.309, 9.863], [5.969, 1.724, 9.862], [0.0, 0.0, 8.37], [1.492, 2.584, 8.37], [2.983, 0.0, 8.37], [4.475, 2.584, 8.37], [2.982, 3.446, 6.822], [1.49, 0.862, 6.822], [5.965, 3.446, 6.822], [4.474, 0.862, 6.822], [4.474, 4.307, 6.821], [2.982, 1.723, 6.821], [7.457, 4.307, 6.821], [5.965, 1.723, 6.821], [5.965, 0.001, 5.5], [7.457, 2.584, 5.5], [2.981, 0.001, 5.5], [4.473, 2.584, 5.5], [6.831, 4.382, 14.73], [8.949, 5.17, 14.052], [9.324, 7.396, 14.73], [11.084, 5.932, 14.753], [11.526, 8.108, 14.753], [13.188, 6.635, 14.753], [10.686, 3.728, 14.732], [10.229, 8.347, 16.472], [9.367, 3.954, 16.499], [9.783, 6.136, 16.492], [11.517, 4.688, 16.473], [11.93, 6.89, 16.53], [7.687, 5.406, 16.495], [14.043, 7.633, 16.472], [6.813, 4.429, 18.291], [8.944, 5.167, 18.291], [9.37, 7.382, 18.291], [11.075, 5.905, 18.291], [11.501, 8.12, 18.291], [13.206, 6.643, 18.291], [10.648, 3.69, 18.291], [10.222, 8.366, 20.076], [9.37, 3.937, 20.076], [9.796, 6.151, 20.076], [11.501, 4.675, 20.076], [11.927, 6.889, 20.076], [7.665, 5.413, 20.076], [14.058, 7.628, 20.076]]}, "structure_relaxed_by_DFT": {"cell_angstrom": [[5.967, 0.0, 0.0], [2.983, 5.167, 0.0], [0.0, 0.0, 25.576]], "elements": ["B", "B", "B", "B", "B", "B", "B", "B", "V", "V", "V", "V", "B", "B", "B", "B", "B", "B", "B", "B", "V", "V", "V", "V", "B", "B", "B", "B", "B", "B", "B", "B", "V", "V", "V", "V", "Be", "Be", "Be", "Be", "Be", "Be", "Be", "Be", "Be", "Be", "Be", "Be", "Be", "Be", "Be", "Be", "Be", "Be", "Be", "Be", "Be", "Be", "Be", "Be", "Be", "Be", "Be", "Be"], "positions_angstrom": [[3.004, 3.436, 12.892], [1.494, 0.882, 12.887], [5.968, 3.445, 13.079], [4.458, 0.852, 12.891], [4.494, 4.321, 12.864], [2.985, 1.724, 13.123], [7.464, 4.283, 12.867], [5.948, 1.732, 12.864], [2.984, 5.168, 11.383], [1.489, 2.582, 11.342], [5.971, 5.166, 11.342], [4.476, 2.588, 11.342], [2.981, 3.445, 9.862], [1.494, 0.859, 9.862], [5.967, 3.445, 9.872], [4.476, 0.864, 9.862], [4.475, 4.304, 9.861], [2.984, 1.723, 9.874], [7.457, 4.308, 9.86], [5.969, 1.724, 9.86], [0.0, 0.0, 8.37], [1.492, 2.584, 8.37], [2.983, 0.0, 8.37], [4.475, 2.584, 8.37], [2.982, 3.446, 6.822], [1.49, 0.862, 6.822], [5.965, 3.446, 6.822], [4.474, 0.862, 6.822], [4.474, 4.307, 6.821], [2.982, 1.723, 6.821], [7.457, 4.307, 6.821], [5.965, 1.723, 6.821], [5.965, 0.001, 5.5], [7.457, 2.584, 5.5], [2.981, 0.001, 5.5], [4.473, 2.584, 5.5], [6.833, 4.358, 14.738], [8.95, 5.171, 14.1], [9.301, 7.406, 14.738], [11.07, 5.957, 14.768], [11.551, 8.103, 14.768], [13.169, 6.614, 14.77], [10.705, 3.742, 14.737], [10.234, 8.345, 16.496], [9.374, 3.966, 16.509], [9.772, 6.139, 16.507], [11.517, 4.696, 16.496], [11.929, 6.891, 16.56], [7.691, 5.398, 16.509], [14.036, 7.632, 16.496], [6.814, 4.43, 18.319], [8.945, 5.168, 18.319], [9.371, 7.383, 18.319], [11.076, 5.906, 18.319], [11.502, 8.121, 18.319], [13.207, 6.644, 18.319], [10.65, 3.692, 18.319], [10.224, 8.367, 20.104], [9.371, 3.938, 20.104], [9.798, 6.152, 20.104], [11.502, 4.676, 20.104], [11.929, 6.891, 20.104], [7.666, 5.414, 20.104], [14.06, 7.629, 20.104]]}, "notes_on_the_results": {"warnings": ["The ceramic's top, from which the height is taken, is at its highest B, and 0.25 Å above the bare face's. Of the atoms in its outer 1 Å, 2 of 8 B have risen by 0.20 to 0.25 Å. The rest have kept their heights within 0.1 Å."]}, "run_times": ["search of a film's placings with PET-MAD (64 atoms): 66 s on 16 vCPUs (AMD EPYC).", "r²SCAN+rVV10 relaxation of a slab, 5 runs (28 to 64 atoms): 17 to 168 s each on 16 vCPUs (AMD EPYC, Intel Xeon)."]}